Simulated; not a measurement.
{"formula": "MgTa5Ru6", "space_group": "Immm", "property": "Bader charges", "method": {"name": "r²SCAN, with Bader's analysis of the density", "program": "our DFT code", "known_error": "In our tests on over 100 crystals, our DFT code's and VASP's mean charges of an element differed by 0.01 e in the median, and by about 0.3 e at most, in perchlorates, where our DFT code's match a calculation with all the electrons."}, "notes": ["Sites are numbered by element in the order of the structure's list, and are given only where an element's atoms differ by 0.05 e or more.", "A Bader charge is not an oxidation state: in a salt it's usually smaller, and in an alloy it also counts how the atoms share the space.", "Our own script averages the atoms' charges, and gives any maximum of the density on a bond between two like atoms of a non-metal or metalloid to those atoms.", "Electrons between the atoms, as in an electride, count as an atom's unless the density has a maximum there.", "The values leave out spin–orbit coupling."], "caution": "The crystal's structure or ground state is in some doubt; see the notes after the results.", "structure": {"cell": {"a": 4.448, "b": 6.274, "c": 13.319}, "sites": [["Mg", "2a", 0, 0, 0], ["Ta", "2d", 0.5, 0, 0.5], ["Ta", "4i", 0, 0, 0.335], ["Ta", "4j", 0.5, 0, 0.1654], ["Ru", "4h", 0, 0.249, 0.5], ["Ru", "8l", 0, 0.25, 0.1681]], "relaxed_in": "r²SCAN", "starting_structure": "a calculated one from the Alexandria database"}, "values": {"mean_charges_e": {"Mg": 1.6, "Ta": 1.22, "Ru": -1.28}, "charges_of_unlike_sites_e": {"Ru1": -1.33, "Ru2": -1.25}, "mean_basin_volumes_Å3": {"Mg": 4.9, "Ta": 13.5, "Ru": 18.9}}, "ground_state": {"method": "r²SCAN", "program": "our DFT code", "energy_above_hull_meV_per_atom": 39, "magnetic_order": "ferromagnetic", "kind_of_order_is_decided_in_this_method": false}, "notes_on_the_results": {"notes": ["The remaining notes are on the crystal's structure and ground state.", "The magnetic order is undecided, since the lowest states are too close to rank with confidence. DFT often gives a metal weak moments that the real one lacks, so this one's may not be real."]}, "run_times": {"this_property": ["Our DFT code, r²SCAN single point with Bader charges (12 atoms, 480 k-points, spin-polarised): 56 s on 16 vCPUs (AMD EPYC)."]}}